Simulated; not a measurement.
{"formula": "Cs2FeO4", "space_group": "Pnma", "property": "lattice thermal conductivity", "of": {"temperature_K": 300}, "method": {"name": "the phonons' Boltzmann equation with three-phonon, four-phonon and isotope scattering but none by spins, and wave-like tunnelling between branches, on forces from r²SCAN+U", "program": "The DFT code, phono3py 4.13 and FourPhonon 1.3, with our own scripts for the force constants", "known_error": "In our tests near 300 K, some in PBEsol, crystals that were too anharmonic for this method or had imaginary modes came out at 0.3 to 4 times the measured value."}, "notes": ["The crystal is taken as perfectly ordered, and any mixing of its elements on one kind of site, as in a solid solution, would usually lower the conductivity, and greatly if their masses differ widely.", "The forces are those of the ferromagnetic state that was calculated, at 0 K. Heat that the spins carry is left out, and so is their scattering of phonons. That scattering would lower the lattice's part, above all where the spins are disordered. In our test at 300 K, MnF₂, MnO and MnTe, and NiO and Fe₂O₃ with a U, came out at 0.7 to 1.4 times their measured conductivities, but Cr₂O₃ at 3.4 times.", "An element's sites are numbered in the order in which the structure lists them.", "Wavevectors q are in the reciprocal axes of the conventional cell.", "The remaining notes are on the crystal's structure and ground state.", "In our tests on oxides, the gap in r²SCAN with a U missed measured ones by 0.5 eV on average, and was about as often too wide as too narrow.", "r²SCAN+U can choose the wrong magnetic order, or give one to a crystal that really has none."], "caution": "Some of these results are doubtful; see the notes after them.", "values": {"conductivity_W_per_m_K": null}, "structure": {"cell": {"a": 8.429, "b": 6.274, "c": 11.113}, "sites": [["Cs", "4c", 0.0152, 0.25, 0.1939], ["Cs", "4c", 0.3338, 0.25, 0.9087], ["Fe", "4c", 0.2625, 0.25, 0.5811], ["O", "4c", 0.2038, 0.25, 0.4397], ["O", "4c", 0.4564, 0.25, 0.5891], ["O", "8d", 0.1916, 0.036, 0.6473]], "relaxed_in": "r²SCAN+U (U = 2.5 eV on Fe)", "starting_structure": "a calculated one from the Materials Project"}, "ground_state": {"method": "r²SCAN+U", "program": "dft", "energy_above_hull_meV_per_atom": 45, "magnetic_order": "ferromagnetic", "kind_of_order_is_decided_in_this_method": false}, "notes_on_the_results": {"notes": ["The conductivity isn't settled, since at 300 K the calculated widths of its phonons are on average 14.8% of their frequencies, and we trust this perturbation theory only up to 8%. Without four-phonon scattering, whose calculated rates are unsure once they are so high, the mean width would be 3.6%. The fitted force constants give no imaginary phonon.", "The solution itself came to 0.53 W/(m K), as a mean over directions. That and the figures below may be far off, and count as no values. In our tests, crystals that were too anharmonic mostly came out at 0.4 to 0.9 times their measured conductivities, but CuI at 4 times. The force constants were fitted to the forces in 50 randomly displaced supercells, with Born charges found by perturbation theory with PBEsol+U, on the crystal as relaxed in that, with a U of 3.5 eV on Fe.", "By direction, the solution came to 0.56 W/(m K) along a, 0.55 along b and 0.49 along c.", "The heat capacity is 1.60 MJ/(m³ K). In displacements as large as classical thermal motion's, the cubic forces are 21% of the harmonic ones. The strongest bonds set that figure, which says little of a loosely held atom. Over all the modes, most of which carry little heat, the phonons' widths are on average 14.8% of their frequencies, and would be 3.6% without four-phonon scattering. Four-phonon collisions make 20% of the scattering of those that carry the heat.", "Half of the heat is carried by phonons below 29 cm⁻¹, and nine tenths below 63, in a spectrum that reaches 886 and whose widest gap runs from 356 to 833. Half is carried by free paths of over 8.8 nm, in modes that hold 0.62% of the heat capacity. Half is carried by phonons that are faster than 1.6 km/s, and half by those that live longer than 4.6 ps. These medians follow whichever modes still carry the heat, so more scattering can raise them.", "By frequency, 31% of the heat is carried below 20 cm⁻¹, and from there, in steps of 10 cm⁻¹, the shares are 24, 24, 7, 3, 4 and 3%, with 4% above 80. By branch, counted from the lowest at each wavevector, the first 6 carry 23, 26, 23, 7, 4 and 1%, and the other 78 together 16%.", "These are the 8 modes with the largest shares of the heat on this mesh of 175 wavevectors, each with its number of equivalent wavevectors, its frequency, speed and lifetime, and their joint share: branch 3 at q = (0, 0, 1/5), ×2, 18 cm⁻¹, 2.9 km/s, 15 ps, 4.7%; branch 3 at q = (1/5, 0, 1/5), ×4, 30 cm⁻¹, 2.6 km/s, 7.5 ps, 4.3%; branch 3 at q = (1/5, 0, 0), ×2, 24 cm⁻¹, 2.9 km/s, 9.8 ps, 4.2%; branch 3 at q = (1/5, 1/7, 0), ×4, 34 cm⁻¹, 2.8 km/s, 4.9 ps, 3.3%; branch 4 at q = (1/5, 1/7, 1/5), ×8, 38 cm⁻¹, 2.3 km/s, 3.9 ps, 3.1%; branch 2 at q = (1/5, 0, 0), ×2, 14 cm⁻¹, 1.7 km/s, 19 ps, 3.1%; branch 2 at q = (0, 0, 1/5), ×2, 11 cm⁻¹, 1.7 km/s, 25 ps, 2.7%; branch 1 at q = (1/5, 0, 0), ×2, 14 cm⁻¹, 1.7 km/s, 18 ps, 2.7%. The modes nearest Γ also stand for the longer waves that the mesh misses, so their shares, and those of the lowest frequencies, depend on the mesh. The four-phonon rates are sampled at random, so the lifetime and share of a mode that is scattered mostly that way can be far off.", "It would be 48% higher without four-phonon scattering, the same with one isotope of each element, and the same by relaxation times. The rise without four-phonon scattering is more than those collisions' share suggests, partly since it rests on modes with little other scattering, which are sampled coarsely. Tunnelling between modes gives 41% of it, or 0.22 W/(m K), which is left out of the shares of the heat above. Our own correction for the longest sound waves, which phono3py's mesh samples poorly, gives 11% of the conductivity. In grains of 100 nm, whose walls scatter every phonon, it is 0.49 W/(m K), or 92% as much. That includes 0.22 W/(m K) of tunnelling, which was calculated again with the walls' scattering added to the modes' widths. Of the heat in those grains, tunnelling aside, half is carried below 29 cm⁻¹ and nine tenths below 67, and the lowest three branches carry 69%. With tunnelling, the conductivity within such a grain is 0.51 W/(m K) along a, 0.52 along b and 0.45 along c. Tunnelling isn't calculated again for the mean values without four-phonon scattering and with one isotope of each element, but is held at 0.22 W/(m K).", "By the fitted force constants, the lowest optical mode at Γ is 34 cm⁻¹, with 74% of its kinetic energy on Cs (45% on Cs2 and 29% on Cs1) and 18% on O (12% on O3); and the lowest mode of the waves that double the cell, at q = (0, 0, 1/2), is 24 cm⁻¹, moving the atoms mostly along a, with 73% of its kinetic energy on Cs (42% on Cs2 and 31% on Cs1), 15% on O and 12% on Fe. Under 40 cm⁻¹ the fit can be off by tens of cm⁻¹, and can hide a weak instability. A mode can be low because its atoms are heavy, so these shares needn't show which atom is held most loosely.", "At 300 K its phonons are strongly damped. Heat then also shifts their frequencies, which is left out, and can change the value by a third or more.", "A separate calculation of its harmonic spectrum, by frozen waves, found no imaginary mode at its own wavevectors.", "The remaining notes are on the crystal's structure and ground state.", "The magnetic order is undecided, since the lowest states are too close to rank with confidence.", "The gap depends on the order: in r²SCAN+U and on the same k-points, another state, with opposed spins and no net moment, has a gap that is 0.14 eV wider."]}, "run_times": {"this_property": ["Drawing of randomly displaced supercells: 2 s on 4 vCPUs (AMD EPYC).", "r²SCAN+U single point, 54 runs (spin-polarised): from 19 s (84 atoms, 2 k-points) to 2.9 min (140 atoms, 4 k-points) on 16 vCPUs (AMD EPYC), summing to 47 min.", "PBEsol+U single point, 3 runs (28 atoms, spin-polarised): from 34 s (16 k-points) to 56 s (72 k-points) on 4 vCPUs, summing to 2.2 min.", "PBEsol+U search for the lowest filling of the orbitals (28 atoms, 8 k-points, spin-polarised, light settings): 6.9 min on 4 vCPUs (Intel Xeon Platinum 8259CL).", "PBEsol+U relaxation (28 atoms, 16 k-points, spin-polarised, 6 steps): 70 s on 4 vCPUs (Intel Xeon Platinum 8488C).", "PBEsol+U single point with band energies (28 atoms, 72 k-points, bands at 44 k-points, spin-polarised): 40 s on 16 vCPUs (AMD EPYC).", "PBEsol+U single point with band energies (28 atoms, 72 k-points, bands at 15 k-points, spin-polarised): 61 s on 4 vCPUs (Intel Xeon 6975P-C).", "PBEsol+U DFPT permittivity and Born charges with their ground state (28 atoms, 36 k-points, further k-points of its own for the field's response, spin-polarised): 1.7 min on 16 vCPUs (AMD EPYC).", "phono3py and FourPhonon, phonon Boltzmann transport with three-phonon scattering and randomly sampled four-phonon processes, after a fit of force constants to given forces (28 atoms, 175 three-phonon q-points): 4.5 min on 16 vCPUs (AMD EPYC).", "Together these used 15 vCPU-hours."]}}